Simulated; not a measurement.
{"formula": "LaTiSbO6", "space_group": "P-31c", "property": "band gap", "method": {"name": "HSE06, without phonons or spin–orbit coupling, but for the values that name the coupling", "program": "dft"}, "notes": ["HSE06's band edges were sought on its k-mesh, at points where the ground state's bands lie at or near their edges, and where its own levels pointed to a narrower gap. So a place that symmetry doesn't fix is usually taken from those bands, and is only rough.", "The change that spin–orbit coupling makes to the gap is from HSE06 made self-consistent with it.", "Coordinates of k are in the reciprocal axes of the conventional cell."], "caution": "The crystal's structure or ground state is in some doubt; see the notes after the results.", "structure": {"cell": {"a": 5.226, "c": 10.372}, "sites": [["La", "2b", 0, 0, 0], ["Ti", "2c", "1/3", "2/3", 0.25], ["Sb", "2d", "2/3", "1/3", 0.25], ["O", "12i", 0.002, 0.3754, 0.1445]], "relaxed_in": "r²SCAN", "starting_structure": "a calculated one from the Alexandria database"}, "values": {"band_gap_eV": 4.82, "gap_type": "indirect", "valence_top_at": "near k = (0.42, 0, 0)", "conduction_bottom_at": "Γ", "least_direct_gap_eV": 4.9, "least_direct_gap_at": "Γ", "band_gap_with_spin_orbit_eV": 4.82, "least_direct_gap_with_spin_orbit_eV": 4.9}, "ground_state": {"method": "r²SCAN", "program": "dft", "energy_above_hull_meV_per_atom": 8, "band_gap_eV": 3.57, "band_gap_with_spin_orbit_eV": 3.57, "magnetic_order": "none"}, "notes_on_the_results": {"notes": ["The remaining notes are on the crystal's structure and ground state.", "The crystal lies 8 meV per atom above another structure of this formula, one built by analogy with a form of LaTiTaO₆, in space group Pna2_1."], "on_the_method": {"known_error": "In our tests on 35 oxides of early transition metals to which it gave over 4 eV, HSE06's gap was always wider than the measured one, mostly an edge of absorption, by 1.0 eV on average."}}, "run_times": {"this_property": ["HSE06 single point with band energies (18 atoms, 32 k-points, bands at 1 k-point): 30 s on 16 vCPUs (AMD EPYC).", "HSE06+SOC single point with band energies (18 atoms, 32 k-points, bands at 1 k-point): 98 s on 32 vCPUs (AMD EPYC).", "Together these used 60 vCPU-minutes."]}}